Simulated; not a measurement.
{"formula": "TaNb2VTe8", "space_group": "R3m", "property": "magnetic moments under pressure", "method": {"name": "r²SCAN+rVV10, from cells of slightly less and more volume with the shape and atoms relaxed, at 0 K", "program": "dft", "known_error": "In our tests of r²SCAN on three strongly magnetic metals, the net moment's fall with pressure was within 12% of the measured one in two of them, but three times too small in YFe₂, and in 29 crystals whose d ln m/d ln V was 1 or more, another meta-GGA found no magnetic order in half, and typically differed by a factor of two in the rest."}, "notes": ["Its molecules, chains or layers are only weakly bound to one another, so the modulus, and any slope per GPa, is rough.", "The values leave out spin–orbit coupling.", "The remaining notes are on the crystal's structure and ground state.", "r²SCAN+rVV10 can give a metal moments that are too large, or that the real one lacks, and can choose the wrong order."], "caution": "The crystal's structure or ground state is in some doubt; see the notes after the results.", "structure": {"cell": {"a": 3.686, "c": 83.108}, "sites": [["Ta", "3a", 0, 0, 0], ["Nb", "3a", 0, 0, 0.249], ["Nb", "3a", 0, 0, 0.7511], ["V", "3a", 0, 0, 0.5002], ["Te", "3a", 0, 0, 0.0624], ["Te", "3a", 0, 0, 0.1064], ["Te", "3a", 0, 0, 0.3115], ["Te", "3a", 0, 0, 0.3552], ["Te", "3a", 0, 0, 0.5605], ["Te", "3a", 0, 0, 0.6045], ["Te", "3a", 0, 0, 0.8131], ["Te", "3a", 0, 0, 0.8541]], "relaxed_in": "r²SCAN+rVV10", "starting_structure": "a calculated one, made by putting other elements into a structure from the Materials Project or the Crystallography Open Database and relaxing it with the learned potential PET-OMat"}, "values": {"log_moment_slope_with_log_volume": 1.54, "hydrostatic_bulk_modulus_GPa": 28.9}, "ground_state": {"method": "r²SCAN+rVV10", "program": "dft", "energy_above_hull_meV_per_atom": 45, "magnetic_order": "ferromagnetic", "kind_of_order_is_decided_in_this_method": false}, "notes_on_the_results": {"notes": ["With 2% less and more volume (steps of 0.02 in ln V), and the shape and atoms relaxed, in the same magnetic order, the pressure changes by +0.65 and −0.50 GPa, which is a bulk modulus of 28.9 GPa. Each 1% of volume changes a by 0.15% and c by 0.71%.", "The integral of the spin density's size, which is 0.40 μB per atom, changes by −3.19% when squeezed and by +2.96% when stretched, so d ln m/d ln V is 1.54. The net moment changes by −0.102 and +0.083 μB per formula unit.", "The remaining notes are on the crystal's structure and ground state.", "The magnetic order is undecided, since the lowest states are too close to rank with confidence."]}, "run_times": {"this_property": ["r²SCAN+rVV10 relaxation in a fixed cell, 7 runs (12 atoms, 361 k-points, spin-polarised): from 42 s (3 steps) to 2.9 min (4 steps) on 16 vCPUs, summing to 9.2 min."]}}